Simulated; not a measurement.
{"formula": "V6WRe", "space_group": "P4/mmm", "property": "plasma frequency and Fermi velocity", "method": {"name": "r²SCAN", "program": "The DFT code and BoltzTraP2 26.3.1", "known_error": "In our tests on 28 metals, its plasma frequencies missed the measured ones by 13% in the median and were mostly too high, most of all in the magnets Fe and FeSn, at 1.7 and 2.6 times the measured."}, "notes": ["BoltzTraP2 interpolated the bands from 11264 irreducible k-points. The sums over the Fermi surface are at 300 K, without spin–orbit coupling. The plasma frequency is Drude's, unscreened. All electrons are taken to have one mean free path λ, which isn't calculated. Correlations that make electrons heavier are left out.", "These are the figures of the magnetic order that is given, and can change much with that order."], "caution": "The crystal's structure or ground state is in some doubt; see the notes after the results.", "structure": {"cell": {"a": 4.262, "c": 6.027}, "sites": [["V", "1a", 0, 0, 0], ["V", "1d", 0.5, 0.5, 0.5], ["V", "4i", 0, 0.5, 0.2472], ["W", "1b", 0, 0, 0.5], ["Re", "1c", 0.5, 0.5, 0]], "relaxed_in": "r²SCAN", "starting_structure": "a calculated one from the Open Quantum Materials Database"}, "values": {"plasma_frequency_eV": 6.13, "rms_fermi_velocity_1e5_m_per_s": 4.22, "resistivity_times_mean_free_path_1e-16_ohm_m2": 5.94, "lowest_plasma_frequency_eV": 5.33, "highest_plasma_frequency_eV": 6.5, "resistivity_times_mean_free_path_along_best_axis_1e-16_ohm_m2": 5.2, "resistivity_times_mean_free_path_along_worst_axis_1e-16_ohm_m2": 8.29}, "ground_state": {"method": "r²SCAN", "program": "dft", "energy_above_hull_meV_per_atom": 9, "magnetic_order": "antiferromagnetic"}, "notes_on_the_results": {"notes": ["The plasma frequency is 6.50 eV in the ab plane and 5.33 along c, with a root mean square of 6.13. On their own k-mesh, these sums have 1.10 states per eV and atom at the Fermi level.", "The resistivity times λ is 5.20 × 10⁻¹⁶ Ω m² in the ab plane and 8.29 along c, with a harmonic mean of 5.94.", "The remaining notes are on the crystal's structure and ground state.", "Only some starts reach its moments, and DFT often gives such a metal moments that the real one lacks, so this one's may not be real."]}, "run_times": {"this_property": ["r²SCAN single point with band energies, 51 runs (16 atoms, 384 k-points, spin-polarised): from 34 s (bands at 105 k-points) to 2.5 min (bands at 320 k-points) on 16 vCPUs, summing to 73 min.", "BoltzTraP2, band interpolation and Boltzmann transport, 5 runs (16 atoms): from 12 s (36 bands, 243 irreducible k-points) to 35 s (36 bands, 1,536 irreducible k-points) on 4 vCPUs (AMD EPYC), summing to 91 s.", "BoltzTraP2, band interpolation and Boltzmann transport, 2 runs (16 atoms, 36 bands): 1.9 min (4,048 irreducible k-points) and 14 min (11,264 irreducible k-points) on 32 vCPUs (AMD EPYC).", "Together these used 28 vCPU-hours."]}}